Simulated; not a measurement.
{"formula": "Hf3Zr3FeBi2", "space_group": "P-62m", "property": "relaxed structure and formation energy", "method": {"name": "r²SCAN", "program": "our DFT code", "known_error": "On magnetic metals in our tests, it missed measured formation enthalpies by 0.08 eV per atom and volumes by 2% on average. Its competing phases and elements may have used any of our builds. Put on one zero, their energies agreed within 0.13 meV per atom in nine of ten, but about one magnetic run in fifty ended in another state."}, "notes": ["A learned potential took the relaxation's first steps, and DFT finished it. No distortion of lower symmetry was looked for, except any that an order of spins or orbitals brings, so the crystal may be unstable against one.", "The values with spin–orbit coupling rest on a further run, with no atom moved and the spins started along c. All the others leave it out. In our tests on six compounds, our DFT code and VASP differed by 0.01 eV per atom on average in the coupling's effect on the formation energy.", "The hull is built from a list of measured and predicted phases of these elements, in the same method. Most of those were relaxed by a learned potential and then loosely by DFT, which in a few left the potential's cell as it was.", "In our tests the cohesive energies of 22 transition metals missed by 0.4 eV per atom on average, and a compound carries its elements' errors in proportion.", "Without spin–orbit coupling, which lowers free atoms of Tl, Pb, Bi and Po, the cohesive energy is too high.", "The states at the Fermi level are averaged over about 0.1 eV.", "Our list of phases has no other structure of this formula, so none was compared.", "r²SCAN puts the magnetic metals Cr, Fe and Co too low in energy beside many of their compounds, so one that has been made can seem unstable, most of all where that element is among its competing phases. In our tests, the formation energies of CoSb, Co₂P, Zr₂Co, HfCo₂, FeGe, FeSi and Cr₃Si lay about 0.1 to 0.2 eV per atom above measured ones, but those of Pt's alloys with Cr or Fe (CrPt₃, FePt, FePt₃ and Fe₃Pt) lay about as far below.", "r²SCAN can give a metal moments that are too large, or that the real one lacks, and can choose the wrong order."], "caution": "Some of these results are doubtful; see the notes after them.", "structure": {"cell": {"a": 7.82, "c": 3.72}, "sites": [["Hf", "3f", 0.2321, 0, 0], ["Zr", "3g", 0.6061, 0, 0.5], ["Fe", "1b", 0, 0, 0.5], ["Bi", "2c", "1/3", "2/3", 0]], "relaxed_in": "r²SCAN", "before_relaxation": {"source": "a calculated one from the Open Quantum Materials Database", "space_group": "P-62m", "cell": {"a": 7.887, "c": 3.649}, "sites": [["Hf", "3f", 0.2322, 0, 0], ["Zr", "3g", 0.612, 0, 0.5], ["Fe", "1b", 0, 0, 0.5], ["Bi", "2c", "1/3", "2/3", 0]]}}, "values": {"formation_energy_eV_per_atom": -0.318, "energy_above_hull_meV_per_atom": 0, "cohesive_energy_eV_per_atom": 5.36, "band_gap_eV": 0.0, "states_at_fermi_level_per_eV_per_atom": 0.52, "unenhanced_sommerfeld_coefficient_mJ_per_K2_per_mol_of_atoms": 1.23, "density_g_per_cm3": 10.81, "volume_Å3_per_atom": 21.89, "magnetic_order": "antiferromagnetic", "kind_of_order_is_decided_in_this_method": false, "net_moment_μB_per_formula_unit": 0.0, "formation_energy_with_spin_orbit_eV_per_atom": -0.3, "band_gap_with_spin_orbit_eV": 0.0, "states_at_fermi_level_with_spin_orbit_per_eV_per_atom": 0.53, "dimensions_of_bonding": 3, "is_polar": false, "nearest_neighbours_Å": {"Hf–Fe": 2.6, "Zr–Bi": 3.04}, "neighbours": {"Hf": "2 Fe at 2.60 Å (91° apart), 2 Bi at 3.08 Å, 4 Hf (2 at 3.14 and 2 at 3.72 Å) and 6 Zr (4 at 3.26 and 2 at 3.47 Å)", "Zr": "4 Bi at 3.04 Å, 1 Fe at 3.08 Å, 6 Hf (4 at 3.26 and 2 at 3.47 Å) and 2 Zr at 3.72 Å", "Fe": "6 Hf at 2.60 Å and 3 Zr at 3.08 Å", "Bi": "6 Zr at 3.04 Å and 3 Hf at 3.08 Å"}, "shortest_distances_of_other_pairs_Å": {"Fe–Fe": 3.72, "Bi–Bi": 3.72}, "lowest_mixture_of_other_formulas": [{"formula": "Zr10Bi7", "space_group": "P-31m", "share_of_atoms": 0.472, "formation_energy_eV_per_atom": -0.463, "structure_is_by_analogy": true}, {"formula": "Hf", "share_of_atoms": 0.278}, {"formula": "HfFe2", "space_group": "Fd-3m", "share_of_atoms": 0.167, "formation_energy_eV_per_atom": -0.256, "structure_is_from": "the Materials Project"}, {"formula": "Zr2Bi", "space_group": "I4/mmm", "share_of_atoms": 0.083, "formation_energy_eV_per_atom": -0.416, "structure_is_by_analogy": true}], "energy_above_that_mixture_meV_per_atom": -22}, "notes_on_the_results": {"notes": ["The formation energy is relative to hcp Hf, ω-Zr (lower in r²SCAN than its usual form), ferromagnetic bcc Fe and rhombohedral Bi.", "The relaxed crystal is itself among the listed phases, one from OQMD.", "The magnetic order is undecided, since the lowest states are too close to rank with confidence."]}, "run_times": {"relaxation_and_ground_state": ["The learned potential PET-OMat, first guess at the structure, which DFT may not use (9 atoms): 8 s on 4 vCPUs (AMD EPYC).", "Our DFT code, r²SCAN single point, 11 runs (9 atoms): from 15 s (250 k-points, light settings) to 69 s (637 k-points, spin-polarised) on 4 vCPUs (AMD EPYC), summing to 6.0 min.", "Our DFT code, r²SCAN single point, 11 runs (spin-polarised): from 21 s (18 atoms, 5×5×5 k-mesh, light settings) to 3.3 min (36 atoms, 144 k-points, light settings) on 16 vCPUs (AMD EPYC), summing to 12 min.", "Our DFT code, r²SCAN relaxation, 2 runs (spin-polarised, 5 steps): 22 s (9 atoms, 250 k-points) and 2.2 min (36 atoms, 75 k-points) on 16 vCPUs (AMD EPYC).", "Our DFT code, r²SCAN single point with band energies (18 atoms, 384 k-points, bands at 128 k-points, spin-polarised): 2.5 min on 16 vCPUs (AMD EPYC).", "Our DFT code, r²SCAN single point with density of states (18 atoms, 64 k-points, 512-point k-mesh for the density of states, spin-polarised): 54 s on 16 vCPUs (AMD EPYC).", "Our DFT code, r²SCAN+SOC single point with density of states (18 atoms, 64 k-points, 512-point k-mesh for the density of states): 2.9 min on 16 vCPUs (AMD EPYC).", "Together these used 6.0 vCPU-hours."]}}